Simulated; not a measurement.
{"series": "Guests put into the same voids of amorphous Ta₅₀C₂₅N₂₅, in which only the guest changes", "guest": "Mo", "host": "amorphous Ta₅₀C₂₅N₂₅", "what": "One extra Mo atom, put in turn into each cell's roomiest void and the roomiest that lies 4.5 Å or more from that, and the lowest way that was found out of the place in which it comes to rest. That can be the site of a host atom, which it has pushed away. These are single hops, often uphill or with neighbours moving too, and not a path across the film.", "method": "Plane-wave PAW DFT in our DFT code, in neutral cells at the host's own lattice, with a Gaussian smearing of 0.1 eV and no vibrational terms. r²SCAN relaxed the atoms to about 0.025 eV/Å, and ran climbing-image elastic bands to 0.06, at the one k-point (¼, ¼, ¼) and without the program's default test that a top has only one unstable direction. Its energies are single points with a search for lower electronic states, on a shifted 2×2×2 mesh, with a smooth cutoff centred on 510 eV, and are extrapolated to no smearing. PBEsol and RPBE have the same structures, scaled to the host's volume in that functional, with no relaxation or search of their own, so a very low barrier can come out negative. They start from r²SCAN's state, or for a foreign guest from V to Ni afresh, with a moment on it.", "search": "The learned potential PET-MAD-S 1.6 let the guest fall, up to six times, to any lower state that it found within 2 Å or behind a barrier under 0.3 eV. It then pulled it in up to 16 directions until it rested in a well 2 Å or more away, and relaxed up to six of those paths. r²SCAN ran up to four of the lowest. From r²SCAN's start, another learned potential then made bands to up to 32 points around the guest, and r²SCAN ran up to three of the lowest. Where r²SCAN met a lower start, both searches proposed again from there, for up to six rounds in all. r²SCAN's lowest band from the last start that moves the guest 1.8 Å or more is given, with any that ends in a well preferred. In 1 of the voids a like guest's result pointed to a much lower path or site, so its path, or its whole structure with this guest in its place, was tried too, with more rounds from any lower start. ", "definitions": "The solution energy is the cell's with the guest, less the host's and that of an atom of the guest's element. Where the host relaxed to a lower state once the guest was taken out, that state is the reference (host_settled_by_eV). The barrier is the path's top over its start, and the top over the element is the sum of those two. Any settling of the glass along the path counts in its top and end. Where the guest's resting place includes the chief moves of a still lower state, which the same cell reached once a guest was taken out in another run, that one is the reference (host_settled_in_another_run_by_eV). An element's reference is its crystal, relaxed in each functional: body-centred cubic Mo. A rate is (kT/h) exp(−barrier/kT), with that prefactor assumed, for a guest that is already at the start. It ignores the hop back, and so is no rate of diffusion. Neighbours lie within 0.45 Å of the sum of the two covalent radii. Charges and volumes are Bader's, and are null where the program warned of unstable basins at or beside the guest, and for Be, whose charges proved erratic. Moments are Hirshfeld's, and in a host that is otherwise no magnet a small one on the cell alone may be an artefact. atoms_near lists those within 3.6 Å of the guest, by their x, y and z from it in Å. band is at the one k-point, and gives each image's distance of the guest from its start in Å, and its energy in eV. Of the other bands, an unfinished one was usually stopped as too high, so its top is no saddle, and one to no well ends under 0.05 eV below its top. band's_warnings are the program's own codes. estimated_change_at_a_relaxed_volume_eV comes from the pressures and the bulk modulus, and isn't included in any value.", "lab_check": "This missed its check. It rests on three loose measurements of Cu's activation energy, with a mark of 25% on average. The last probably includes the energy of solution, and our mean top over the element is 58% under it. We found no value that we could use for amorphous Ta–N, Ta–Si–N, Ti–Si–N, W–N or a carbide. In 32 scored cases in metallic glasses the same barrier was on average 53% off, and too low in all. So these single hops' barriers and rates shouldn't be taken for those of long-range diffusion. No solution energy was checked.", "known_errors": "Sites differ, so in nitrides and carbides a case's mean solution energy has a standard error of about 0.24 eV (34% of its typical size), and its mean barrier one of 0.23 eV (18%). In other hosts those are 0.16 eV (26%) and 0.18 eV (16%). A missed path leaves a barrier too high, and a missed site leaves a solution energy too high and usually its barrier too low. A settling of the glass that no run exposed counts as binding, and leaves a solution energy too low. The later rounds of the search lowered the first round's top by over 0.1 eV in 161 of 791 voids. In 5% of hops the motion across the top is chiefly the host's, so the barrier of the guest's own step may differ. In 15 cases, a search twice as hard from another seed moved 90 solution energies by a mean of 0.24 eV (31% of their mean size): 22 down and 14 up by over 0.1 eV, and at worst by 2.0. It moved 88 barriers by a mean of 0.29 eV (22% of their mean size): 22 down and 24 up by over 0.1 eV, and at worst by 2.5. It moved those 15 cases' mean barriers by a mean of 0.16 eV (12% of their mean size). Going from the one k-point to the mesh moved 1309 barriers of voids and vacancies by a mean of 0.05 eV (5% of their mean size), and a 3×3×3 mesh then moved 16 voids' barriers by a mean of 0.02 eV (1% of their mean size). VASP's r²SCAN, on the same structures, differed from 23 barriers by a mean of 0.005 eV (0.5% of their mean size). The test of a top's order left 13 voids' barriers unchanged, 12 of them in metallic glasses. Three more, in trial cells of nitrides, gave no comparison, as the repeat found a lower start. No larger cell was tried.", "the_host": {"cells": "3 periodic cells with no surface, chosen from four or five for a low energy and no strong Bragg peak, though so small a cell can be partly ordered or demixed. Learned potentials quenched them from the melt (NEP89, under 1 GPa, at about 800 K/ps; PET-MAD-S 1.6 at about 400 K/ps), with springs to keep hot anions from pairing. The learned PET-MAD-S 1.6 annealed each briefly and kept whichever of 370 or more local disturbances, swaps of unlike atoms among them, lowered it, and r²SCAN relaxed it to about zero stress. Such a glass can still settle further, and a deposited film can be more porous, less pure or crystalline.", "atoms_in_a_cell": {"C": 28, "N": 28, "Ta": 56}, "in_r²SCAN_without_spin": {"density_g_cm3": 13.26, "one_cell's_rough_bulk_modulus_GPa": 240, "states_at_the_Fermi_level_per_eV_and_atom": 0.29, "mean_Bader_charges_e": {"C": -1.75, "N": -1.7, "Ta": 1.73}}}, "over_the_voids": {"solution_energy_eV": {"count": 6, "mean": {"r²SCAN": 0.26, "PBEsol": -0.13, "RPBE": 0.28}, "r²SCAN's_range": [1.06], "r²SCAN's_standard_error": 0.35, "methods'_agreement_beyond_0.05_eV": {"on_each_member's_sign": {"agree": 4, "disagree": 0, "too_close_to_tell": 2}, "on_each_pair's_order": {"agree": 14, "disagree": 0, "too_close_to_tell": 1}}}, "barrier_eV": {"count": 6, "mean": {"r²SCAN": 2.21, "PBEsol": 2.1, "RPBE": 2.0}, "r²SCAN's_range": [3.6], "r²SCAN's_standard_error": 0.39, "methods'_agreement_beyond_0.05_eV": {"on_each_member's_sign": {"agree": 6, "disagree": 0}, "on_each_pair's_order": {"agree": 13, "disagree": 1, "too_close_to_tell": 1}}}, "top_over_the_element_eV": {"count": 6, "mean": {"r²SCAN": 2.47, "PBEsol": 1.96, "RPBE": 2.27}, "r²SCAN's_range": [3.87], "r²SCAN's_standard_error": 0.3, "methods'_agreement_beyond_0.05_eV": {"on_each_member's_sign": {"agree": 6, "disagree": 0}, "on_each_pair's_order": {"agree": 11, "disagree": 3, "too_close_to_tell": 1}}}}, "voids": [{"cell": 1, "solution_energy_eV": {"r²SCAN": 0.72, "PBEsol": 0.04, "RPBE": 0.69}, "barrier_eV": {"r²SCAN": 1.24, "PBEsol": 1.02, "RPBE": 1.04}, "top_over_the_element_eV": {"r²SCAN": 1.96, "PBEsol": 1.06, "RPBE": 1.73}, "end_over_start_eV": {"r²SCAN": 0.7, "PBEsol": 0.97, "RPBE": 0.64}, "log10_of_the_hop's_rate_per_s": {"100 °C": {"r²SCAN": -3.9, "PBEsol": -0.9, "RPBE": -1.1, "spread": 3.0}, "400 °C": {"r²SCAN": 3.8, "PBEsol": 5.5, "RPBE": 5.4, "spread": 1.7}}, "in_r²SCAN": {"start's_distance_from_the_void_Å": 0.2, "at_the_start": {"neighbours": {"C": {"count": 2, "shortest_Å": 2.22, "mean_Å": 2.27}, "N": {"count": 3, "shortest_Å": 2.2, "mean_Å": 2.24}, "Ta": {"count": 8, "shortest_Å": 2.58, "mean_Å": 2.88}}, "charge_e": 0.65, "volume_Å³": 14.3, "moment_μB": 0.0}, "host_atoms_displaced_over_1_Å_at_the_start": {}, "rise_in_the_cell's_pressure_on_insertion_GPa": 0.38, "estimated_change_at_a_relaxed_volume_eV": {"solution_energy": 0.0, "barrier": 0.0}, "at_the_top": {"neighbours": {"C": {"count": 3, "shortest_Å": 2.07, "mean_Å": 2.25}, "N": {"count": 1, "shortest_Å": 2.54, "mean_Å": 2.54}, "Ta": {"count": 10, "shortest_Å": 2.57, "mean_Å": 3.01}}, "charge_e": 0.43, "volume_Å³": 15.0, "moment_μB": 0.0, "atoms_near": "C 0.30 -1.67 1.19; C 0.86 -0.01 -2.00; C 2.20 0.37 1.11; N -2.47 0.17 0.55; Ta 1.86 -1.70 -0.53; Ta 0.10 2.10 -1.64; Ta -1.56 2.09 1.07; Ta -1.71 -0.79 2.29; Ta 1.07 -0.32 2.77; Ta -0.55 -1.67 -2.43; Ta 1.38 2.41 1.51; N -0.42 1.27 2.88; Ta 2.72 0.96 -1.48; Ta -2.85 0.83 -1.38; C -0.06 3.30 0.18; N -1.85 -0.10 -2.82; Ta -1.00 -3.22 0.55; N -2.15 -2.42 -1.14; C 3.27 1.22 0.71"}, "moving_most_across_the_top": "the guest", "at_the_end": {"neighbours": {"C": {"count": 5, "shortest_Å": 2.02, "mean_Å": 2.29}, "Ta": {"count": 7, "shortest_Å": 2.59, "mean_Å": 2.9}}, "charge_e": 0.74, "volume_Å³": 14.2, "moment_μB": 0.0}, "jump_Å": 2.18, "neighbours_left_behind": 7, "other_atoms_that_moved_over_1_Å": ["N 1.2", "N 1.1"], "band": [[0.0, 0.0], [0.3, 0.47], [1.0, 1.19], [1.1, 1.28], [1.2], [1.6, 1.24], [1.9, 0.79], [2.0, 0.8], [2.1, 0.91], [2.1, 0.82], [2.2, 0.6]], "other_bands'_tops_eV": ["1.39", "1.57 (unfinished)", "3.26 (unfinished)", "4.56 (unfinished)"], "moved_with_spin": false, "rise_in_the_cell's_pressure_from_start_to_top_GPa": -0.56}}, {"cell": 1, "solution_energy_eV": {"PBEsol": -0.04, "RPBE": 0.48}, "barrier_eV": {"PBEsol": 1.17, "RPBE": 1.12}, "top_over_the_element_eV": {"PBEsol": 1.13, "RPBE": 1.6}, "end_over_start_eV": {"RPBE": 0.43}, "log10_of_the_hop's_rate_per_s": {"100 °C": {"r²SCAN": -3.7, "PBEsol": -2.9, "RPBE": -2.2, "spread": 1.5}, "400 °C": {"r²SCAN": 4.0, "PBEsol": 4.4, "RPBE": 4.8, "spread": 0.8}}, "host_settled_by_eV": {"r²SCAN": 0.26}, "in_r²SCAN": {"start's_distance_from_the_void_Å": 0.4, "at_the_start": {"neighbours": {"C": {"count": 1, "shortest_Å": 2.14, "mean_Å": 2.14}, "N": {"count": 3, "shortest_Å": 2.07, "mean_Å": 2.19}, "Ta": {"count": 10, "shortest_Å": 2.59, "mean_Å": 2.94}}, "charge_e": 0.6, "volume_Å³": 14.1, "moment_μB": 0.0}, "host_atoms_displaced_over_1_Å_at_the_start": {"C": 1, "N": 1, "Ta": 1}, "rise_in_the_cell's_pressure_on_insertion_GPa": 1.35, "estimated_change_at_a_relaxed_volume_eV": {"solution_energy": 0.03, "barrier": 0.0}, "at_the_top": {"neighbours": {"C": {"count": 2, "shortest_Å": 2.07, "mean_Å": 2.12}, "N": {"count": 2, "shortest_Å": 2.18, "mean_Å": 2.23}, "Ta": {"count": 11, "shortest_Å": 2.7, "mean_Å": 3.14}}, "charge_e": 0.74, "volume_Å³": 14.1, "moment_μB": 0.0}, "moving_most_across_the_top": "Ta, 2.9 Å from the guest", "at_the_end": {"neighbours": {"C": {"count": 4, "shortest_Å": 2.13, "mean_Å": 2.23}, "Ta": {"count": 9, "shortest_Å": 2.61, "mean_Å": 3.03}}, "charge_e": 0.71, "volume_Å³": 15.6, "moment_μB": 0.0}, "jump_Å": 2.78, "neighbours_left_behind": 9, "other_atoms_that_moved_over_1_Å": ["Ta 2.5", "Ta 2.2", "N 1.7", "N 1.6", "C 1.4"], "band": [[0.0, 0.0], [0.0, 0.37], [0.8, 0.51], [0.8, 0.71], [1.1, 1.28], [1.3, 1.09], [1.5, 1.06], [1.6, 0.9], [1.8, 0.76], [2.3, 0.85], [2.8, 0.5]], "other_bands'_tops_eV": ["2.72", "2.91 (unfinished)", "3.21 (unfinished)", "5.07 (unfinished)"], "moved_with_spin": false, "rise_in_the_cell's_pressure_from_start_to_top_GPa": 0.17}}, {"cell": 2, "solution_energy_eV": {"r²SCAN": -0.24, "PBEsol": -0.65, "RPBE": -0.33}, "end_over_start_eV": {"PBEsol": 2.79, "RPBE": 2.39}, "log10_of_the_hop's_rate_per_s": {"100 °C": {"r²SCAN": -22.4, "PBEsol": -25.7, "RPBE": -20.3, "spread": 5.4}, "400 °C": {"r²SCAN": -6.4, "PBEsol": -8.2, "RPBE": -5.2, "spread": 3.0}}, "in_r²SCAN": {"start's_distance_from_the_void_Å": 0.5, "at_the_start": {"neighbours": {"C": {"count": 3, "shortest_Å": 2.17, "mean_Å": 2.23}, "N": {"count": 1, "shortest_Å": 2.08, "mean_Å": 2.08}, "Ta": {"count": 11, "shortest_Å": 2.63, "mean_Å": 3.03}}, "charge_e": 0.49, "volume_Å³": 14.0, "moment_μB": 0.0}, "host_atoms_displaced_over_1_Å_at_the_start": {}, "rise_in_the_cell's_pressure_on_insertion_GPa": 1.74, "estimated_change_at_a_relaxed_volume_eV": {"solution_energy": 0.01, "barrier": -0.07}, "at_the_top": {"neighbours": {"C": {"count": 2, "shortest_Å": 2.17, "mean_Å": 2.17}, "N": {"count": 1, "shortest_Å": 2.46, "mean_Å": 2.46}, "Ta": {"count": 7, "shortest_Å": 2.61, "mean_Å": 2.87}}, "charge_e": 0.4, "volume_Å³": 16.6, "moment_μB": 0.0, "atoms_near": "C 0.87 -0.17 1.98; C -0.11 2.15 0.26; N -0.86 -2.30 0.15; Ta -2.17 -0.95 -1.08; Ta 2.50 -0.76 0.46; Ta 1.47 1.97 -1.35; Ta 1.25 1.91 1.73; C -0.67 -1.11 -2.60; Ta -0.14 -2.05 2.18; Ta 1.41 -0.86 -2.56; N 1.91 -2.16 -0.99; Ta -1.50 2.41 -1.24; N -2.71 0.91 -1.73"}, "moving_most_across_the_top": "the guest", "at_the_end": {"neighbours": {"C": {"count": 3, "shortest_Å": 2.21, "mean_Å": 2.32}, "N": {"count": 1, "shortest_Å": 2.46, "mean_Å": 2.46}, "Ta": {"count": 8, "shortest_Å": 2.62, "mean_Å": 2.96}}, "charge_e": 0.44, "volume_Å³": 16.4, "moment_μB": 0.0}, "jump_Å": 2.42, "neighbours_left_behind": 8, "other_atoms_that_moved_over_1_Å": ["C 1.2", "Ta 1.0"], "band": [[0.0, 0.0], [0.1, 0.68], [0.2, 0.54], [0.2, 0.32], [0.7, 1.27], [1.4, 2.12], [1.9, 2.06], [2.0, 2.16], [2.2, 2.56], [2.4, 2.42]], "other_bands'_tops_eV": ["3.81", "4.51", "4.42 (unfinished)", "4.49 (unfinished)", "4.78 (unfinished)"], "moved_with_spin": false, "rise_in_the_cell's_pressure_from_start_to_top_GPa": 1.45}}, {"cell": 2, "solution_energy_eV": {"r²SCAN": 1.06, "PBEsol": 0.94, "RPBE": 1.1}, "barrier_eV": {"r²SCAN": 2.82, "PBEsol": 2.71, "RPBE": 2.4}, "top_over_the_element_eV": {"r²SCAN": 3.87, "PBEsol": 3.64, "RPBE": 3.5}, "end_over_start_eV": {"r²SCAN": 0.78, "PBEsol": 0.76, "RPBE": 0.67}, "log10_of_the_hop's_rate_per_s": {"100 °C": {"r²SCAN": -25.1, "PBEsol": -23.7, "RPBE": -19.5, "spread": 5.6}, "400 °C": {"r²SCAN": -7.9, "PBEsol": -7.1, "RPBE": -4.8, "spread": 3.1}}, "in_r²SCAN": {"start's_distance_from_the_void_Å": 0.1, "at_the_start": {"neighbours": {"C": {"count": 2, "shortest_Å": 2.36, "mean_Å": 2.46}, "N": {"count": 2, "shortest_Å": 2.2, "mean_Å": 2.2}, "Ta": {"count": 9, "shortest_Å": 2.62, "mean_Å": 2.94}}, "charge_e": 0.26, "volume_Å³": 15.1, "moment_μB": 0.0, "atoms_near": "N 1.99 -0.13 0.93; N -0.27 0.16 2.18; C -1.53 -0.55 -1.70; C -0.14 2.56 0.13; Ta -1.57 1.58 -1.38; Ta -2.17 -1.44 0.27; Ta 2.10 -1.19 -1.03; Ta 1.20 1.71 1.77; Ta 1.40 1.95 -1.52; Ta 1.22 -1.59 2.19; N -0.64 -2.51 1.62; Ta 0.25 -0.60 -3.02; C -1.57 2.75 0.61; N 0.81 -2.54 -2.07; Ta 0.15 -3.41 -0.22; C -0.07 1.78 -2.95; Ta -2.19 1.46 2.39"}, "host_atoms_displaced_over_1_Å_at_the_start": {}, "rise_in_the_cell's_pressure_on_insertion_GPa": 1.81, "estimated_change_at_a_relaxed_volume_eV": {"solution_energy": 0.01, "barrier": -0.08}, "at_the_top": {"neighbours": {"C": {"count": 2, "shortest_Å": 2.19, "mean_Å": 2.29}, "N": {"count": 1, "shortest_Å": 2.05, "mean_Å": 2.05}, "Ta": {"count": 9, "shortest_Å": 2.51, "mean_Å": 3.02}}, "charge_e": 0.14, "volume_Å³": 16.4, "moment_μB": 0.0, "atoms_near": "N 0.06 -0.70 1.93; C 0.19 2.07 -0.67; C -1.15 2.08 -0.16; Ta 1.78 0.80 1.58; Ta -1.29 0.84 -1.99; Ta -1.72 -2.18 -0.31; Ta 1.76 1.16 -1.90; Ta -1.89 0.52 2.10; C -1.36 -1.30 -2.30; N 2.76 -1.05 0.78; Ta 2.35 -1.79 -1.25; Ta 1.51 -2.39 1.75; N -2.68 -1.33 1.59; Ta -0.07 3.17 1.33; N 2.84 1.96 -0.19; N -0.30 -3.32 1.06; C 0.34 1.02 -3.41; C 0.69 1.97 2.92"}, "moving_most_across_the_top": "the guest", "at_the_end": {"neighbours": {"C": {"count": 3, "shortest_Å": 2.07, "mean_Å": 2.35}, "N": {"count": 2, "shortest_Å": 2.05, "mean_Å": 2.13}, "Ta": {"count": 9, "shortest_Å": 2.48, "mean_Å": 3.01}}, "charge_e": 0.71, "volume_Å³": 14.3, "moment_μB": 0.0}, "jump_Å": 2.41, "neighbours_left_behind": 7, "other_atoms_that_moved_over_1_Å": ["Ta 1.4"], "band": [[0.0, 0.0], [0.0, 0.23], [0.3, 1.23], [0.9, 2.94], [1.4, 2.7], [1.5, 2.7], [1.9, 1.56], [2.4, 0.98], [2.4, 0.82]], "other_bands'_tops_eV": ["3.12", "3.25 (unfinished)", "4.55 (unfinished)"], "moved_with_spin": false, "rise_in_the_cell's_pressure_from_start_to_top_GPa": 1.55}}, {"cell": 3, "solution_energy_eV": {"PBEsol": -1.27, "RPBE": -1.11}, "barrier_eV": {"r²SCAN": 3.6, "PBEsol": 3.16, "RPBE": 3.39}, "top_over_the_element_eV": {"PBEsol": 1.88, "RPBE": 2.28}, "end_over_start_eV": {"r²SCAN": 3.4, "PBEsol": 2.82, "RPBE": 3.18}, "log10_of_the_hop's_rate_per_s": {"100 °C": {"r²SCAN": -35.7, "PBEsol": -29.7, "RPBE": -32.9, "spread": 6.0}, "400 °C": {"r²SCAN": -13.8, "PBEsol": -10.5, "RPBE": -12.2, "spread": 3.3}}, "host_settled_in_another_run_by_eV": {"r²SCAN": 0.38}, "in_r²SCAN": {"start's_distance_from_the_void_Å": 0.3, "at_the_start": {"neighbours": {"C": {"count": 3, "shortest_Å": 2.13, "mean_Å": 2.16}, "N": {"count": 1, "shortest_Å": 2.25, "mean_Å": 2.25}, "Ta": {"count": 10, "shortest_Å": 2.72, "mean_Å": 2.96}}, "charge_e": 0.58, "volume_Å³": 13.9, "moment_μB": 0.0}, "host_atoms_displaced_over_1_Å_at_the_start": {"N": 1}, "rise_in_the_cell's_pressure_on_insertion_GPa": 1.92, "estimated_change_at_a_relaxed_volume_eV": {"solution_energy": -0.06, "barrier": 0.04}, "at_the_top": {"neighbours": {"C": {"count": 2, "shortest_Å": 2.04, "mean_Å": 2.17}, "N": {"count": 1, "shortest_Å": 2.17, "mean_Å": 2.17}, "Ta": {"count": 7, "shortest_Å": 2.63, "mean_Å": 2.94}}, "charge_e": 0.67, "volume_Å³": 15.6, "moment_μB": 0.0}, "moving_most_across_the_top": "the guest", "at_the_end": {"neighbours": {"C": {"count": 2, "shortest_Å": 2.05, "mean_Å": 2.14}, "N": {"count": 2, "shortest_Å": 2.18, "mean_Å": 2.28}, "Ta": {"count": 8, "shortest_Å": 2.69, "mean_Å": 3.08}}, "charge_e": 0.87, "volume_Å³": 15.4, "moment_μB": 0.0}, "jump_Å": 2.34, "neighbours_left_behind": 8, "other_atoms_that_moved_over_1_Å": ["Ta 1.2"], "band": [[0.0, 0.0], [0.1, 0.26], [0.1, 1.03], [0.5, 1.88], [1.4, 3.28], [2.2, 3.51], [2.3, 3.34]], "other_bands'_tops_eV": ["3.65", "3.65", "3.88 (unfinished)", "4.04 (unfinished)", "4.10 (unfinished)", "4.31 (unfinished)"], "moved_with_spin": false, "rise_in_the_cell's_pressure_from_start_to_top_GPa": -0.73}}, {"cell": 3, "doubts": ["Some of these results are doubtful; see the notes after them."], "solution_energy_eV": {"r²SCAN": 0.77, "PBEsol": 0.19, "RPBE": 0.82}, "barrier_eV": {"PBEsol": 1.67, "RPBE": 1.57}, "top_over_the_element_eV": {"r²SCAN": 2.5, "PBEsol": 1.86, "RPBE": 2.39}, "end_over_start_eV": {"r²SCAN": -1.33, "PBEsol": -1.06}, "log10_of_the_hop's_rate_per_s": {"100 °C": {"r²SCAN": -10.6, "PBEsol": -9.7, "RPBE": -8.4, "spread": 2.2}, "400 °C": {"r²SCAN": 0.1, "PBEsol": 0.6, "RPBE": 1.4, "spread": 1.3}}, "host_settled_by_eV": {"r²SCAN": 0.38}, "in_r²SCAN": {"start's_distance_from_the_void_Å": 0.4, "at_the_start": {"neighbours": {"C": {"count": 2, "shortest_Å": 2.31, "mean_Å": 2.33}, "N": {"count": 4, "shortest_Å": 2.13, "mean_Å": 2.28}, "Ta": {"count": 9, "shortest_Å": 2.57, "mean_Å": 2.98}}, "charge_e": 1.03, "volume_Å³": 12.4, "moment_μB": 0.0, "atoms_near": "N -0.72 -0.53 1.93; N -1.57 1.46 0.22; N -0.37 0.63 -2.18; C 1.81 1.25 -0.71; C -1.53 -1.51 -0.95; N 1.52 -1.62 1.21; Ta -0.12 2.34 -1.05; Ta 0.21 -1.38 -2.30; Ta -0.88 -2.43 1.05; Ta -2.41 0.51 -1.55; Ta 2.90 -0.31 0.28; Ta 1.09 0.05 2.79; N 2.14 -1.46 -1.56; Ta -2.41 0.56 1.90; Ta 1.72 2.38 1.21; N 0.15 2.04 2.73"}, "host_atoms_displaced_over_1_Å_at_the_start": {"N": 1}, "rise_in_the_cell's_pressure_on_insertion_GPa": 0.63, "estimated_change_at_a_relaxed_volume_eV": {"solution_energy": 0.0, "barrier": 0.0}, "at_the_top": {"neighbours": {"C": {"count": 2, "shortest_Å": 2.19, "mean_Å": 2.2}, "N": {"count": 3, "shortest_Å": 2.05, "mean_Å": 2.19}, "Ta": {"count": 9, "shortest_Å": 2.78, "mean_Å": 3.12}}, "charge_e": 1.09, "volume_Å³": 13.1, "moment_μB": 0.0}, "moving_most_across_the_top": "Ta, 2.8 Å from the guest", "at_the_end": {"neighbours": {"C": {"count": 1, "shortest_Å": 2.04, "mean_Å": 2.04}, "N": {"count": 3, "shortest_Å": 2.04, "mean_Å": 2.21}, "Ta": {"count": 10, "shortest_Å": 2.82, "mean_Å": 3.19}}, "charge_e": 0.92, "volume_Å³": 15.4, "moment_μB": 0.0}, "jump_Å": 2.46, "neighbours_left_behind": 8, "other_atoms_that_moved_over_1_Å": ["Ta 2.7"], "band": [[0.0, 0.0], [0.1, 0.17], [0.5, 0.71], [0.8, 0.66], [0.9, 1.0], [1.1, 1.77], [1.4, 1.52], [1.8, 1.18], [2.3, -0.13], [2.4, -0.94], [2.5, -1.28]], "other_bands'_tops_eV": ["1.77", "2.42 (unfinished)", "2.68 (unfinished)", "2.92 (unfinished)", "3.65 (unfinished)"], "moved_with_spin": false, "rise_in_the_cell's_pressure_from_start_to_top_GPa": -0.03}, "notes_on_the_results": {"doubts": ["The host settled by 0.4 eV around this guest, so its cell is no longer quite the one that other guests met."]}}], "run_times": ["a search for paths on the learned potential PET-MAD-S 1.6 (113 atoms): 4,134 s on 16 vCPUs (AMD EPYC).", "r²SCAN relaxations and elastic bands in our DFT code, for a guest in a void, 16 runs (113 atoms): 38 to 154 s each on one H200.", "searches for saddles and their ends with a learned potential, and not DFT, 8 runs (113 atoms): 69 to 233 s each on one shared H100.", "a search for paths on the learned potential PET-MAD-S 1.6, 4 runs (113 atoms): 1,112 to 4,992 s each on 4 vCPUs (AMD EPYC, Intel Xeon).", "searches for lower electronic states, and single points in r²SCAN, PBEsol and RPBE, in our DFT code, 8 runs (112 to 113 atoms): 37 to 136 s each on one H200.", "r²SCAN relaxations and elastic bands in our DFT code, for a guest in a void, 3 runs (113 atoms): 45 to 68 s each on one H100.", "searches for lower electronic states, and single points in r²SCAN, PBEsol and RPBE, in our DFT code, 3 runs (112 to 113 atoms): 44 to 112 s each on one H100.", "r²SCAN relaxation of an element's crystal in our DFT code (1 atoms): 9 s on 8 vCPUs (AMD EPYC).", "PBEsol relaxation of an element's crystal in our DFT code (1 atoms): 7 s on 8 vCPUs (AMD EPYC).", "RPBE relaxation of an element's crystal in our DFT code (1 atoms): 6 s on 8 vCPUs (AMD EPYC)."]}